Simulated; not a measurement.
{"formula": "Na2Sb4O7", "space_group": "C2/c", "property": "point defect", "of": {"defect": "Te on Sb's site", "site": ["Sb", "8f", 0.214, 0.4318, 0.2758]}, "method": {"name": "DD-RSH-CAM supercell at one k-point, with the atoms held where r²SCAN left them after a search in PBEsol, and corrected for its size", "program": "VASP 6.6.1, with our DFT code for the band gap and the permittivities, and pydefect 0.10.1 for the correction", "known_error": "Seventeen donors' levels were 0.19 eV from measured ones on average, but the six deeper than 0.1 eV were 0.4 off and the worst 1.7."}, "notes": ["Only the nearest neighbours are listed, so longer bonds may be left out.", "In our tests on nine oxides of Zn, Cd or main-group metals, DD-RSH-CAM's gap was always wider than the measured one, by 0.7 eV on average. So this gap may be too wide, and levels may lie nearer one edge or both than is given.", "The remaining notes are on the crystal's structure and ground state.", "The gap in r²SCAN is typically 20 to 30% too narrow, by our tests."], "caution": "Some of these results are doubtful; see the notes after them.", "values": {"host_band_gap_eV": 5.2, "stable_charges": [1, -1, -3], "transition_levels": [{"charges": "+1/-1", "above_valence_band_eV": 3.74, "below_conduction_band_eV": 1.46}, {"charges": "-1/-3", "above_valence_band_eV": 3.79, "below_conduction_band_eV": 1.41}]}, "structure": {"cell": {"a": 11.259, "b": 16.712, "c": 5.688, "beta": 117}, "sites": [["Na", "8f", 0.0801, 0.0931, 0.0731], ["Sb", "8f", 0.1421, 0.2453, 0.682], ["Sb", "8f", 0.214, 0.4318, 0.2758], ["O", "4e", 0, 0.8044, 0.25], ["O", "8f", 0.1357, 0.1357, 0.4932], ["O", "8f", 0.2067, 0.3158, 0.0422], ["O", "8f", 0.1935, 0.0131, 0.8996]], "relaxed_in": "r²SCAN", "starting_structure": "a measured one from the Crystallography Open Database"}, "ground_state": {"method": "r²SCAN", "program": "our DFT code", "energy_above_hull_meV_per_atom": 0, "magnetic_order": "none"}, "notes_on_the_results": {"notes": ["Charges from +1 to −3 were calculated, in a supercell of 52 atoms whose images lie 10.2 Å apart. There, at one mean-value k-point, away from Γ, VASP relaxed 18 defect structures with PBEsol, and then, with r²SCAN, the best at each charge that the defect held. A relaxation stops, often at its first step in the second functional, once it is predicted to gain under 4 meV more in the first or 8 meV in the second, and that gain is counted. One that runs out of steps may have up to 50 meV left. The size correction (after Kumagai and Oba) uses a static permittivity of 9 to 22 by axis. Of two sites it is on the one that is lowest at a charge of +1, by 0.17 eV in PBEsol. Its other charges were started only there, and on another site its levels may differ.", "VASP then ran DD-RSH-CAM on five of the defect's structures and on the perfect cell, with the atoms held. Those are the states that were stable in r²SCAN or might become so, and the hybrid hasn't tested any other charge. The valence-band top is the perfect cell's highest level, moved by r²SCAN's step from its k-point to the true top, and the gap of 5.2 eV is DD-RSH-CAM's by our DFT code. These values leave out spin–orbit coupling, which hardly changes the ground state's gap. DD-RSH-CAM's share of exact exchange falls from 100% at short range to 27% at long range, which is the inverse of the crystal's electronic permittivity, and is half way between at 0.4 Å.", "As the Fermi level rises through the gap, the defect's charge goes from +1 to −1, then −3. (+1/−1) lies 3.74 eV above the valence-band top and 1.46 eV below the conduction-band bottom. It takes more than one electron at once (negative U), and there the charge 0 lies 0.61 eV higher. (−1/−3) lies 3.79 eV above the valence-band top and 1.41 eV below the conduction-band bottom. It takes more than one electron at once (negative U), and there the charge −2 lies 0.33 eV higher.", "Counting from the valence-band top, the study from r²SCAN's energies, in HSE06's gap of 4.0 eV, has (+1/−3) at 2.75 eV. That puts (+1/−3) 1.29 eV below HSE06's conduction-band bottom.", "At a charge of +1, it has 4 O at 1.88 to 2.17 Å, where Sb had 4 O at 1.96 to 2.33 Å. At a charge of −1, it has 3 O at 1.96 to 2.28 Å, where Sb had 4 O at 1.96 to 2.33 Å (of which 1 O is now 3.21 Å away), and lies 0.4 Å off the site, and one O atom has moved 1.1 Å away from the defect's site. At a charge of −3, it has 1 O at 2.09 Å, where Sb had 4 O at 1.96 to 2.33 Å (of which 3 O are now 3.41 to 3.96 Å away), and lies 1.3 Å off the site, and one O atom has moved 1.4 Å away from the defect's site.", "At a charge of +1, DD-RSH-CAM leaves a force of 1.9 eV/Å, net of any in the perfect cell, on an atom, so that state might gain up to some tenths of an eV by relaxing."]}, "run_times": {"this_property": ["Our DFT code, r²SCAN DFPT permittivity and Born charges with their ground state (26 atoms, 24 k-points, further k-points of its own for the field's response): 23 s on 16 vCPUs (AMD EPYC).", "Our DFT code, RPA@r²SCAN dielectric matrix at one q-point with its ground state (26 atoms, 3 k-points, 1,989 empty bands, 150 eV screening cutoff): 2.5 min on 16 vCPUs (Intel Xeon).", "Our DFT code, DD-RSH-CAM single point (26 atoms, 18 k-points): 2.0 min on 16 vCPUs (Intel Xeon).", "Our DFT code, DD-RSH-CAM's screened stand-in single point with band energies (26 atoms, 18 k-points, bands at 3 k-points): 3.2 min on 16 vCPUs (Intel Xeon).", "Our DFT code, r²SCAN single point (26 atoms, 24 k-points): 17 s on 4 vCPUs (Intel Xeon).", "Our DFT code, HSE06 single point with band energies (26 atoms, 18 k-points, bands at 3 k-points): 2.5 min on 16 vCPUs (Intel Xeon).", "Our DFT code, r²SCAN single point with band energies (26 atoms, 45 k-points, bands at 4 k-points): 13 s on 16 vCPUs (Intel Xeon).", "Our DFT code, r²SCAN DFPT Γ-point phonons, permittivity and Born charges with their ground state (26 atoms, 24 k-points, further k-points of its own for the field's response): 2.4 min on 16 vCPUs (Intel Xeon).", "pydefect, finite-size charge corrections, 23 runs: 1 to 3 s each on 4 vCPUs, summing to 47 s.", "Its runs, timed or not, include those on the perfect crystal, and the semilocal search for the defect's structures."]}}